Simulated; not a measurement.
{"formula": "NiTi6N4", "space_group": "Cmcm", "property": "electric field gradients and quadrupole couplings", "method": {"name": "r²SCAN", "program": "our DFT code", "known_error": "In our tests on 74 crystals, 83 quadrupole couplings of various elements lay typically 10% from the measured ones, and within 25% four times in five, though small ones can be far off."}, "notes": ["The gradients are for atoms at rest. Vzz is the tensor's principal value of largest size. A coupling is the size of eQVzz/h, for the isotope's tabulated quadrupole moment Q (Stone, IAEA, INDC(NDS)-0833, 2021). A site's number counts its element's sites in the structure's order.", "The gradient at Ni is less sure than the known error says. In our repeats of gradients over 0.3 × 10²¹ V/m² that passed our other checks, our DFT code's and VASP's sizes differed by over a quarter at 17 of 48 sites of Ni and 12 of 44 of Ir, against 4% of all others."], "caution": "Some of these results are doubtful; see the notes after them.", "values": {"sites": {"Ni": {"Vzz_1e21_V_per_m2": 5.04, "asymmetry": 0.93, "isotope": "61Ni", "quadrupole_coupling_size_MHz": 19.8, "highest_NQR_line_MHz": 11.2}, "Ti1": {"Vzz_1e21_V_per_m2": -2.14, "asymmetry": 0.13, "isotope": "49Ti", "quadrupole_coupling_size_MHz": 12.8, "highest_NQR_line_MHz": 2.73}, "Ti2": {"Vzz_1e21_V_per_m2": -1.65, "asymmetry": 0.54, "isotope": "49Ti", "quadrupole_coupling_size_MHz": 9.85, "highest_NQR_line_MHz": 2.05}, "Ti3": {"Vzz_1e21_V_per_m2": -0.51, "asymmetry": 0.49, "isotope": "49Ti", "quadrupole_coupling_size_MHz": 3.03, "highest_NQR_line_MHz": 0.634}, "Ti4": {"Vzz_1e21_V_per_m2": -1.25, "asymmetry": 0.31, "isotope": "49Ti", "quadrupole_coupling_size_MHz": 7.48, "highest_NQR_line_MHz": 1.59}, "N1": {"Vzz_1e21_V_per_m2": -0.11, "asymmetry": 0.32, "Vzz_axis": "at 53° to its shortest bond (to Ti)", "isotope": "14N", "quadrupole_coupling_size_MHz": 0.054, "highest_NQR_line_MHz": 0.044}, "N2": {"Vzz_1e21_V_per_m2": -0.77, "asymmetry": 0.09, "Vzz_axis": "towards a neighbouring Ti", "isotope": "14N", "quadrupole_coupling_size_MHz": 0.379, "highest_NQR_line_MHz": 0.293}}}, "structure": {"cell": {"a": 3.015, "b": 10.124, "c": 15.743}, "sites": [["Ni", "4c", 0, 0.1607, 0.25], ["Ti", "4a", 0, 0, 0], ["Ti", "4c", 0, 0.8472, 0.25], ["Ti", "8f", 0, 0.2766, 0.0795], ["Ti", "8f", 0, 0.4611, 0.6526], ["N", "8f", 0, 0.0926, 0.6216], ["N", "8f", 0, 0.363, 0.5401]], "relaxed_in": "r²SCAN", "starting_structure": "a calculated one from the Alexandria database"}, "ground_state": {"method": "r²SCAN", "program": "our DFT code", "energy_above_hull_meV_per_atom": 2, "magnetic_order": "none"}, "notes_on_the_results": {"notes": ["By Löwdin's projections, N1's p orbital along the axis of Vzz holds 1.43 electrons, and the two across it 1.43 each on average; N2's p orbital along the axis of Vzz holds 1.43 electrons, and the two across it 1.43 each on average. These counts move charge from anions to cations, so they compare only between sites with like neighbours, and to about 0.03 electron. In our tests an imbalance of under 0.2 electron followed the gradient poorly.", "At Ni, Ti1, Ti2, Ti3 and Ti4, a coarser mesh of k-points may change the gradient by up to a quarter, or by 0.04 × 10²¹ V/m² where it is small.", "Where the asymmetry is near 1, Vzz's sign and axis say little."]}, "run_times": {"this_property": ["Our DFT code, r²SCAN single point with electric field gradients, 2 runs (22 atoms): 13 s (480 k-points) and 63 s (768 k-points) on 16 vCPUs.", "Our DFT code, r²SCAN single point (22 atoms, 480 k-points): 25 s on 16 vCPUs (AMD EPYC).", "Together these used 27 vCPU-minutes."]}}